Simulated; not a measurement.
{"formula": "Sr2Pd2Pb", "space_group": "C2/c", "property": "relaxed structure and formation energy", "method": {"name": "r²SCAN", "program": "dft", "known_error": "On alloys and other crystals with few anions or none in our tests, it missed measured formation enthalpies by 0.05 eV per atom and volumes by 1.5% on average. Its competing phases and elements may have used any of our builds. Put on one zero, their energies agreed within 0.13 meV per atom in nine of ten, but about one magnetic run in fifty ended in another state."}, "notes": ["A learned potential took the relaxation's first steps, and DFT finished it. No distortion of lower symmetry was looked for, except any that an order of spins or orbitals brings, so the crystal may be unstable against one.", "The values with spin–orbit coupling rest on a further run, with no atom moved. All the others leave it out.", "The hull is built from a list of measured and predicted phases of these elements, in the same method. Most of those were relaxed by a learned potential and then loosely by DFT, which in a few left the potential's cell as it was.", "In our tests the cohesive energies of 22 transition metals missed by 0.4 eV per atom on average, and a compound carries its elements' errors in proportion.", "Without spin–orbit coupling, which lowers free atoms of Tl, Pb, Bi and Po, the cohesive energy is too high.", "The states at the Fermi level are averaged over about 0.1 eV.", "The formation energy is relative to fcc Sr (ferromagnetic in r²SCAN, unlike the real metal; the moments lower that metal by about 8 meV per Sr atom), fcc Pd (ferromagnetic in r²SCAN, unlike the real metal; the moments lower that metal by about 10 meV per Pd atom) and fcc Pb.", "Our list of phases has no other structure of this formula, so none was compared."], "values": {"formation_energy_eV_per_atom": -0.682, "energy_above_hull_meV_per_atom": 18, "cohesive_energy_eV_per_atom": 3.6, "band_gap_eV": 0.0, "states_at_fermi_level_per_eV_per_atom": 0.63, "unenhanced_sommerfeld_coefficient_mJ_per_K2_per_mol_of_atoms": 1.47, "density_g_per_cm3": 7.53, "volume_Å3_per_atom": 26.25, "magnetic_order": "none", "formation_energy_with_spin_orbit_eV_per_atom": -0.685, "band_gap_with_spin_orbit_eV": 0.0, "states_at_fermi_level_with_spin_orbit_per_eV_per_atom": 0.55, "dimensions_of_bonding": 3, "is_polar": false, "nearest_neighbours_Å": {"Pd–Pd": 2.73, "Pd–Pb": 2.81, "Sr–Pd": 3.2}, "neighbours": {"Sr": "6 Pd at 3.20 to 3.34 Å, 4 Pb (1 at 3.56, 2 at 3.60 and 1 at 3.61 Å) and 5 Sr at 3.86 to 3.94 Å", "Pd": "2 Pd at 2.73 and 3.33 Å, 2 Pb at 2.81 and 2.89 Å and 6 Sr at 3.20 to 3.34 Å", "Pb": "4 Pd (2 at 2.81 and 2 at 2.89 Å) and 8 Sr (2 at 3.56, 4 at 3.60 and 2 at 3.61 Å) [distorted icosahedron]"}, "lowest_mixture_of_other_formulas": [{"formula": "Sr3Pd2Pb2", "space_group": "Pbcm", "share_of_atoms": 0.7, "formation_energy_eV_per_atom": -0.717, "structure_is_by_analogy": true}, {"formula": "SrPd2", "space_group": "Fd-3m", "share_of_atoms": 0.3, "formation_energy_eV_per_atom": -0.661, "structure_is_from": "the Materials Project"}], "energy_above_that_mixture_meV_per_atom": 18}, "structure": {"cell": {"a": 10.544, "b": 5.991, "c": 8.557, "beta": 103.82}, "sites": [["Sr", "8f", 0.1481, 0.1484, 0.1476], ["Pd", "8f", 0.1365, 0.3628, 0.4953], ["Pb", "4e", 0, 0.6445, 0.25]], "relaxed_in": "r²SCAN", "before_relaxation": {"source": "a calculated one from the Open Quantum Materials Database", "space_group": "C2/c", "cell": {"a": 10.623, "b": 6.024, "c": 8.579, "beta": 103.73}, "sites": [["Sr", "8f", 0.1484, 0.1477, 0.148], ["Pd", "8f", 0.1367, 0.3626, 0.4955], ["Pb", "4e", 0, 0.6477, 0.25]]}}, "notes_on_the_results": {"notes": ["The relaxed crystal is itself among the listed phases, one from OQMD.", "No lower state came from starting with parallel or opposed spins."]}, "run_times": {"relaxation_and_ground_state": ["The learned potential PET-MAD, first guess at the structure, which DFT may not use (10 atoms): 13 s on 4 vCPUs (Intel Xeon).", "r²SCAN single point, 2 runs (10 atoms): 19 s (120 k-points, light settings) and 33 s (48 k-points, spin-polarised) on 4 vCPUs (Intel Xeon).", "r²SCAN single point, 9 runs: from 10 s (10 atoms, 120 k-points, spin-polarised, light settings) to 19 s (10 atoms, 405 k-points) on 16 vCPUs, summing to 2.1 min.", "r²SCAN relaxation (10 atoms, 144 k-points, 4 steps): 10 s on 16 vCPUs (AMD EPYC).", "r²SCAN single point with band energies (10 atoms, 192 k-points, bands at 252 k-points): 30 s on 16 vCPUs (Intel Xeon).", "r²SCAN single point with density of states (10 atoms, 75 k-points, 600-point k-mesh for the density of states): 36 s on 16 vCPUs (Intel Xeon).", "r²SCAN+SOC single point with density of states (10 atoms, 75 k-points, 600-point k-mesh for the density of states): 83 s on 16 vCPUs (Intel Xeon).", "Together these used 80 vCPU-minutes."]}}